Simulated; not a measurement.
{"formula": "Lu2MnTiO6", "space_group": "P2_1/c", "property": "band gap", "method": {"name": "HSE06, without phonons or spin–orbit coupling", "program": "dft", "known_error": "In our tests on 44 magnetic insulators of 3d metals, HSE06 missed the measured gap, mostly an edge of absorption, by 0.7 eV on average, and was usually too wide."}, "notes": ["Whether the gap is direct is judged in the zone of the magnetic cell, which is twice as large as the crystal's primitive cell and folds its bands.", "Excitations within a partly filled d shell can absorb light far below this gap.", "The remaining notes are on the crystal's structure and ground state.", "r²SCAN+U can choose the wrong magnetic order, or give one to a crystal that really has none."], "structure": {"cell": {"a": 5.25, "b": 5.606, "c": 9.301, "beta": 123.56}, "sites": [["Lu", "4e", 0.2209, 0.0689, 0.745], ["Mn", "2a", 0, 0, 0], ["Ti", "2d", 0.5, 0, 0.5], ["O", "4e", 0.1386, 0.1815, 0.4391], ["O", "4e", 0.2468, 0.7064, 0.4225], ["O", "4e", 0.4002, 0.061, 0.2647]], "relaxed_in": "r²SCAN+U (U = 1.7 eV on Mn and 1.4 eV on Ti)", "starting_structure": "a calculated one from the Open Quantum Materials Database"}, "values": {"band_gap_eV": 3.14, "gap_type": "indirect, but nearly direct", "least_direct_gap_eV": 3.16, "sizes_of_the_largest_moments_within_atomic_spheres_μB": {"Mn": 4.16}}, "ground_state": {"method": "r²SCAN+U", "program": "dft", "energy_above_hull_meV_per_atom": 16, "band_gap_eV": 2.14, "magnetic_order": "antiferromagnetic"}, "run_times": {"this_property": ["HSE06 single point with band energies (40 atoms, 16 k-points, bands at 5 k-points, spin-polarised): 2.9 min on 32 vCPUs (Intel Xeon)."]}}